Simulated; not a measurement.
{"material": "amorphous Ge₂₈As₂₄Te₄₈", "family": "chalcogenide glasses", "design": {"Ge": 28, "As": 24, "Sb": 0, "Si": 0, "Ga": 0, "chalcogens": {"Te": 100}}, "nominal_atomic_percent": {"Ge": 28, "As": 24, "Te": 48.0}, "method": "A learned potential (a NEP fitted to r²SCAN-D3) cooled 16 melts of about 400 atoms from 1400 K at 0.5 K/ps in LAMMPS. The melts were cooled under 0.1 GPa, which was then released. The densities and neighbours are the potential's, at 300 K, over the 16 that stayed amorphous. The mean coordination counts an atom's neighbours, which lie within 1.18 times the sum of the covalent radii. The neighbours are counted in the same way. The rest are means over small cells, which the potential quenched faster. r²SCAN-D3 in the DFT code relaxed the atoms without spin, in a cell whose volume the potential had set, and HSE06 was run on the result. A gap lies between a cell's highest filled and lowest empty levels at Γ. The gap without tail states leaves about four orbitals per hundred atoms out of each band. The formation energy is from the elements' crystals, with no correction. The quench is many orders of magnitude faster than any real melt's, and the glass has no hydrogen or pores, so a deposited film may be denser or lighter. This composition may crystallise or unmix when it is really melted. In tests r²SCAN-D3 lowered the potential's resting cells by 20 to 75 meV/atom, so the potential's structures are approximate.", "check_against_measurements": {"summary": "This method's density was compared with 44 bulk chalcogenide glasses. It was 5% low on average and 12% low at worst, and a change between any two was off by 4.4% (root mean square). Between like glasses of one series it did no better than keeping the volume of an atom constant. The error follows the composition, for a reason that is unchecked. Ge–As–Se glasses with at most 25% Ge and at least 60% Se were 6 to 10% too light and GeS₂ 12%, while selenides with 33 to 40% Ge were within 2%, glasses with Ga within about 3%, and tellurides 0 to 5% too light. The number density is the same quantity over the known mean mass, so it has the same errors. No deposited film was compared, and nor was any gap, formation energy or coordination number.", "properties": {"density": {"bar": "met", "least_change_taken_as_resolved": "13%"}, "number density": {"bar": "met", "least_change_taken_as_resolved": "13%"}}}, "density_g_per_cm3": {"mean": 5.166, "standard_error": 0.01}, "atoms_per_nm3": {"mean": 31.243, "standard_error": 0.06}, "mean_coordination": {"mean": 2.886, "standard_error": 0.006}, "formation_energy_ev_per_atom": {"mean": 0.077, "standard_error": 0.005}, "r2scan_gap_ev": {"mean": 0.464, "standard_error": 0.055}, "r2scan_gap_without_tail_states_ev": {"mean": 1.026, "standard_error": 0.052}, "hse06_gap_ev": {"mean": 0.675, "standard_error": 0.073}, "hse06_gap_without_tail_states_ev": {"mean": 1.351, "standard_error": 0.063}, "each_glass_density_g_per_cm3": [5.171, 5.131, 5.156, 5.189, 5.122, 5.082, 5.197, 5.188, 5.198, 5.212, 5.169, 5.112, 5.199, 5.15, 5.147, 5.225], "neighbours": {"As": {"As": {"number": 1.133, "distance_angstrom": 2.511}, "Ge": {"number": 0.994, "distance_angstrom": 2.503}, "Te": {"number": 0.92, "distance_angstrom": 2.663}}, "Ge": {"As": {"number": 0.852, "distance_angstrom": 2.503}, "Ge": {"number": 0.34, "distance_angstrom": 2.541}, "Te": {"number": 2.674, "distance_angstrom": 2.685}}, "Te": {"As": {"number": 0.46, "distance_angstrom": 2.663}, "Ge": {"number": 1.56, "distance_angstrom": 2.685}, "Te": {"number": 0.214, "distance_angstrom": 2.918}}}, "small_cells": {"asked": 6, "relaxed": 6, "with_hse06": 6, "whose_relaxation_ended_early": 0, "with_crystalline_order": 0}, "run_times": ["a learned potential's quench at 0.5 K/ps in LAMMPS, 4 melts to a run, 4 runs (400 atoms): 6,803 to 7,162 s each on 4 vCPUs (AMD EPYC).", "a learned potential's quench of 6 small cells in LAMMPS (82 atoms): 241 s on 4 vCPUs (AMD EPYC).", "r²SCAN-D3 relaxation, 6 runs (77 to 83 atoms): 127 to 534 s each on 16 vCPUs (AMD EPYC, Intel Xeon).", "r²SCAN-D3 single point, 6 runs (77 to 83 atoms): 11 to 16 s each on 16 vCPUs (AMD EPYC).", "HSE06 single point, 6 runs (77 to 83 atoms): 35 to 48 s each on 16 vCPUs (AMD EPYC, Intel Xeon)."]}